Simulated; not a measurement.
{"formula": "RbKTeF6", "space_group": "P3", "property": "Bader charges", "method": {"name": "r²SCAN, with Bader's analysis of the density", "program": "our DFT code", "known_error": "In our tests on over 100 crystals, our DFT code's and VASP's mean charges of an element differed by 0.01 e in the median, and by about 0.3 e at most, in perchlorates, where our DFT code's match a calculation with all the electrons."}, "notes": ["A Bader charge is not an oxidation state: in a salt it's usually smaller, and in an alloy it also counts how the atoms share the space.", "Our own script averages the atoms' charges, and gives any maximum of the density on a bond between two like atoms of a non-metal or metalloid to those atoms.", "The values leave out spin–orbit coupling.", "The remaining notes are on the crystal's structure and ground state.", "The gap of a halide in r²SCAN is typically 25 to 35% too narrow, by our tests.", "With spin–orbit coupling a gap in r²SCAN is usually too narrow, so it needn't be nearer the real one than the gap without."], "structure": {"cell": {"a": 6.452, "c": 4.193}, "sites": [["Rb", "1a", 0, 0, 0], ["K", "1b", "1/3", "2/3", 0.3751], ["Te", "1c", "2/3", "1/3", 0.7498], ["F", "3d", 0.0297, 0.4316, 0.8722], ["F", "3d", 0.4068, 0.2617, 0.4434]], "relaxed_in": "r²SCAN", "starting_structure": "a calculated one from the Alexandria database"}, "values": {"mean_charges_e": {"Rb": 0.92, "K": 0.91, "Te": 2.75, "F": -0.76}, "mean_basin_volumes_Å3": {"Rb": 26.3, "K": 19.3, "Te": 13.8, "F": 15.3}}, "ground_state": {"method": "r²SCAN", "program": "our DFT code", "energy_above_hull_meV_per_atom": 11, "magnetic_order": "none"}, "run_times": {"this_property": ["Our DFT code, r²SCAN single point with Bader charges (9 atoms, 252 k-points): 10 s on 4 vCPUs (AMD EPYC)."]}}